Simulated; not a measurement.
{"formula": "Gd2Pd6Si", "space_group": "R-3m", "property": "electric field gradients and quadrupole couplings", "method": {"name": "r²SCAN", "program": "our DFT code", "known_error": "In our tests on 74 crystals, none a known magnet or with a U, 83 quadrupole couplings lay typically 10% from the measured ones, but small ones can be far off, and in four salts with nearly degenerate d orbitals Fe's Mössbauer splittings were mostly 1.6 to 3 times too large."}, "notes": ["The gradients are for atoms at rest. Vzz is the tensor's principal value of largest size. A coupling is the size of eQVzz/h, for the isotope's tabulated quadrupole moment Q (Stone, IAEA, INDC(NDS)-0833, 2021).", "Spin–orbit coupling is left out, which can move the gradients at and beside Gd. In our tests it moved some heavy elements' by next to nothing, and Bi's in Bi₂Se₃ by over half.", "The gradient at Pd is what is left of large parts that cancel. In our repeats of gradients over 0.3 × 10²¹ V/m² that passed our other checks, our DFT code's and VASP's sizes differed by over a quarter at 3 of 36 sites of Pd and 12 of 55 of Pt.", "The gradient at Gd is less sure than the known error says: in our tests on three metals, Gd's was 0.4 to 1.6 times the measured one.", "The gradients are those of the magnetic state, whose order, uneven filling of the orbitals or slight distortion can give a site a gradient or an asymmetry that the structure's symmetry forbids. Where it makes a site's atoms differ, the largest is given. An NQR line leaves out the hyperfine field of that order, which would split it.", "The remaining notes are on the crystal's structure and ground state.", "r²SCAN can choose the wrong magnetic order in a metal."], "caution": "Some of these results are doubtful; see the notes after them.", "values": {"sites": {"Gd": {"Vzz_1e21_V_per_m2": 1.88, "asymmetry": 0.0, "Vzz_axis": "along c", "isotope": "155Gd", "quadrupole_coupling_size_MHz": 57.6, "highest_NQR_line_MHz": 28.8}, "Pd": {"Vzz_1e21_V_per_m2": -8.35, "asymmetry": 0.76, "isotope": "105Pd", "quadrupole_coupling_size_MHz": 133, "highest_NQR_line_MHz": 36.7}, "Si": {"Vzz_1e21_V_per_m2": -3.08, "asymmetry": 0.0}}}, "structure": {"cell": {"a": 5.709, "c": 16.902}, "sites": [["Gd", "6c", 0, 0, 0.2702], ["Pd", "18h", 0.164, 0.836, 0.5664], ["Si", "3a", 0, 0, 0]], "relaxed_in": "r²SCAN", "starting_structure": "a guess, made by putting other elements into another crystal's structure, and relaxing or resizing it with learned potentials"}, "ground_state": {"method": "r²SCAN", "program": "our DFT code", "energy_above_hull_meV_per_atom": 0, "magnetic_order": "ferromagnetic", "kind_of_order_is_decided_in_this_method": false}, "notes_on_the_results": {"notes": ["At Pd and Si, a coarser mesh of k-points may change the gradient by up to a quarter, or by 0.04 × 10²¹ V/m² where it is small.", "The remaining notes are on the crystal's structure and ground state.", "The magnetic order is undecided, since the lowest states are too close to rank with confidence."]}, "run_times": {"this_property": ["Our DFT code, r²SCAN single point with electric field gradients, 2 runs (9 atoms, spin-polarised): 59 s (2,700 k-points) and 4.1 min (11×11×11 k-mesh) on 16 vCPUs."]}}